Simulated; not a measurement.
{"formula": "Ru2NbSn", "space_group": "I4/mmm", "property": "altermagnetism and spin splitting", "method": {"name": "r²SCAN", "program": "dft", "known_error": "Its classing of a given order agreed with a second analysis for all 137 antiferromagnets in our tests, so it is as sure as the calculated order and structure."}, "notes": ["In the calculated order, spins are opposed in all of the Ru–Ru pairs at 3.09 Å and in none at 3.23 Å. The real crystal's pattern can be another.", "The values leave out spin–orbit coupling.", "The remaining notes are on the crystal's structure and ground state.", "The magnetic orders were compared without spin–orbit coupling, which is strong on Ru, and can change which is lowest.", "r²SCAN can give a metal moments that are too large, or that the real one lacks, and can choose the wrong order."], "caution": "The crystal's structure or ground state is in some doubt; see the notes after the results.", "values": {"is_altermagnet": false, "largest_spin_moment_within_a_sphere_μB": 0.55}, "structure": {"cell": {"a": 4.57, "c": 6.172}, "sites": [["Ru", "4d", 0, 0.5, 0.25], ["Nb", "2a", 0, 0, 0], ["Sn", "2b", 0, 0, 0.5]], "relaxed_in": "r²SCAN", "starting_structure": "a calculated one from the Open Quantum Materials Database"}, "ground_state": {"method": "r²SCAN", "program": "dft", "energy_above_hull_meV_per_atom": 44, "magnetic_order": "antiferromagnetic"}, "notes_on_the_results": {"notes": ["It isn't an altermagnet, since a translation takes one spin's atoms to the other's, which makes the two spins' bands the same at every k-point. None of the orders that were searched is one.", "The remaining notes are on the crystal's structure and ground state.", "The crystal's relaxation began in space group Fm-3m with 4 atoms in the primitive cell, and didn't keep that symmetry.", "Another structure of this formula, one from OQMD in space group I4/mmm too, with much the same sites, lies 23 meV per atom below the crystal.", "Against the structure on which the magnetic orders were first compared, the lowest one's relaxation strains the crystal by up to 3.0%."]}}